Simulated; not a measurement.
{"material": "Hf₂Ga₃ on 4H-SiC(0001)", "family": "contacts to silicon carbide", "design": {"semiconductor": "4H-SiC", "face": "(0001)", "contact": "Hf2Ga3"}, "name": "Hf₂Ga₃ on 4H-SiC(0001)", "semiconductor": "4H-SiC", "semiconductor_face": "(0001)", "contact": "Hf2Ga3", "contact_structure": "relaxed from COD 1522706", "contact_space_group": "Fdd2", "spin": "none, so any magnetic order is left out", "terminating_element": null, "segregated_element": null, "method": "Periodic cells of alternating semiconductor and contact, each with two interfaces and its own orientation of the contact, which takes the strain. The learned potential PET-MAD chose each cell's endings and arrangement. Our DFT code then relaxed all but the semiconductor's middle in r²SCAN (PAW, 480 eV). A barrier joins r²SCAN's Fermi level to the bulk's HSE06 band edges through the electrostatic potential in that middle, with spin–orbit coupling in the valence edge. It is the named face's, and the interface energy is the mean of that face's and the opposite one's. The interface energy is against the bulk semiconductor and the strained contact, whose strain energy is the learned potential's, at the chemical potentials given, and against the pure element for any added atoms. A relaxation has settled once its forces are under 0.12 eV/Å and the next step promises under 0.03 eV, or once they are under 0.35 eV/Å and two steps have gained under 0.03 eV.", "check_against_measurements": {"summary": "This method failed its comparison with measurements on such contacts. Against 8 published barriers of cleanly laid or reacted contacts on bare 6H-SiC, it was 0.39 eV off (root mean square), and 0.18 eV too high on average. Seven more, on oxygen-covered 3C-SiC, were 0.71 eV too low. Over all 15, the difference between two contacts was 0.51 eV off, which is worse than the 0.41 eV of predicting none, and had the right sign in only 12 of 23 pairs that differ by 0.2 eV or more. Most compounds, and interface energies, are unchecked. The calculated gaps are 0.11 to 0.14 eV under the measured ones in Hara's thesis (Kyoto University). So these values are this method's, and aren't known to be a real contact's.", "properties": {}}, "notes": ["on this polar face the barrier is rough, as the potential's slope in the semiconductor's middle is followed in a straight line to the face", "every interface is clean and at 0 K; the search lets the outer 3 to 4 Å of each crystal mix, which for a reactive metal can take up most or all of the contact, as that may be only 11 Å thick", "the search is short and can miss the lowest arrangement, and the barriers have no image lowering or band bending", "the k-mesh is shifted to leave out the zone's centre, so states at a band's very edge aren't sampled; a negative barrier means that the Fermi level lies in the band, and its size is rough", "VASP supplied the band edges' small steps from the k-mesh to the true extrema, and the spin–orbit shift", "the search could add or remove outer atoms, so the element that meets the contact needn't be the one that usually ends this face"], "caution": "Some of these results are doubtful; see the notes after them.", "electron_barrier_eV": 1.04, "hole_barrier_eV": 2.1, "hse06_band_gap_eV": 3.14, "interface_energy_J_per_m2": 1.6, "values_are": "means over the cells", "cells_without_a_result": 0, "barrier_standard_error_eV": 0.27, "barrier_standard_error_is": "from the 0.27 eV by which such a contact's cells usually scatter", "chemical_potentials_against_the_elements_eV": {"Si": -0.36, "C": -0.36, "Hf": -0.7, "Ga": -0.47}, "cells": [{"contact_face": "(010)", "contact_strains_percent": [-1.5, -2.2], "area_angstrom2": 24.6, "formula": "C24Ga12Hf11Si26", "electron_barrier_eV": 1.04, "hole_barrier_eV": 2.1, "interface_energy_J_per_m2": 1.6, "rough_electron_barrier_at_the_opposite_face_eV": 1.1, "k_mesh": [6, 6, 1], "largest_force_eV_per_angstrom": 0.059, "relaxation_settled": true, "thickest_mixed_layer_angstrom": 2.0, "contact_atoms": 23, "contact_atoms_over_3.6_angstrom_from_the_semiconductors": 15, "structure_from_the_learned_potential": {"lattice_angstrom": [[0.0, 5.327, 0.0], [-4.614, -2.664, 0.0], [0.127, 2.6, 38.075]], "species": ["Ga", "Ga", "Hf", "Ga", "Hf", "Si", "Si", "Hf", "Hf", "C", "C", "C", "Si", "Si", "Si", "C", "C", "C", "Si", "Si", "Si", "C", "C", "C", "Si", "Si", "Si", "C", "C", "C", "Si", "Si", "Si", "C", "C", "C", "Si", "Si", "Si", "C", "C", "C", "Si", "Si", "Si", "C", "C", "C", "Si", "Si", "Si", "C", "C", "C", "Si", "Si", "Si", "Hf", "Ga", "Ga", "Hf", "Ga", "Hf", "Ga", "Ga", "Hf", "Ga", "Hf", "Ga", "Ga", "Hf", "Ga", "Hf"], "cartesian_positions_angstrom": [[-4.506, -2.495, -14.701], [-2.181, 1.559, -14.691], [-4.536, 0.132, -13.63], [-1.871, -0.219, -12.964], [-2.872, 2.644, -12.198], [-0.51, 1.264, -11.276], [-0.455, 4.033, -11.195], [-2.959, -0.033, -10.062], [-1.534, 2.629, -9.262], [-3.04, 1.735, -7.902], [-1.581, -0.903, -7.898], [-4.6, -0.834, -7.885], [-3.137, -1.757, -7.24], [-4.565, 0.934, -7.233], [-1.519, 0.817, -7.223], [-1.53, 0.883, -5.342], [-3.083, -1.782, -5.351], [-4.614, 0.898, -5.345], [-4.614, -0.885, -4.718], [-1.54, 4.435, -4.716], [-3.074, 1.776, -4.717], [-4.614, -0.888, -2.836], [-1.538, 4.44, -2.836], [-3.076, 1.776, -2.836], [-3.076, 0.0, -2.205], [0.0, 0.0, -2.205], [-1.538, 2.664, -2.205], [-3.076, 0.0, -0.312], [0.0, 0.0, -0.312], [-1.538, 2.664, -0.312], [-4.614, -0.888, 0.312], [-1.538, 4.44, 0.312], [-3.076, 1.776, 0.312], [-4.614, -0.888, 2.199], [-1.538, 4.44, 2.199], [-3.076, 1.776, 2.199], [-1.538, 0.888, 2.83], [-3.076, -1.776, 2.83], [-4.614, 0.888, 2.83], [-1.536, 0.892, 4.73], [-3.075, -1.777, 4.73], [-4.617, 0.892, 4.73], [-4.608, -0.883, 5.345], [-1.544, 4.445, 5.35], [-3.077, 1.771, 5.349], [-4.602, -0.882, 7.237], [-3.075, 1.766, 7.246], [-1.546, -0.881, 7.248], [-1.531, 2.66, 7.845], [-4.612, 2.671, 7.849], [-3.08, -0.001, 7.912], [-1.522, 2.657, 9.717], [-4.611, -2.646, 9.727], [-3.084, 0.004, 9.858], [-1.476, 4.4, 10.356], [-3.072, 1.862, 10.367], [-0.074, 1.738, 10.463], [-3.046, 0.001, 12.345], [-0.791, 4.054, 12.792], [-3.025, 2.644, 12.863], [-0.699, 1.354, 14.008], [-3.808, 0.924, 14.813], [-2.122, 4.071, 15.367], [-4.389, -2.513, 16.39], [-2.069, 1.479, 16.563], [-4.389, 0.076, 17.498], [-1.466, -0.52, 18.17], [-3.106, 2.723, 18.932], [-0.795, 1.453, 19.82], [-3.089, 0.117, 20.033], [-0.774, 4.048, 20.918], [-3.789, -1.829, 21.676], [-2.091, 1.419, 22.369]]}, "structure_relaxed_in_r2scan": {"lattice_angstrom": [[0.0, 5.327, 0.0], [-4.614, -2.664, 0.0], [0.078, 2.618, 38.13]], "species": ["Ga", "Ga", "Hf", "Ga", "Hf", "Si", "Si", "Hf", "Hf", "C", "C", "C", "Si", "Si", "Si", "C", "C", "C", "Si", "Si", "Si", "C", "C", "C", "Si", "Si", "Si", "C", "C", "C", "Si", "Si", "Si", "C", "C", "C", "Si", "Si", "Si", "C", "C", "C", "Si", "Si", "Si", "C", "C", "C", "Si", "Si", "Si", "C", "C", "C", "Si", "Si", "Si", "Hf", "Ga", "Ga", "Hf", "Ga", "Hf", "Ga", "Ga", "Hf", "Ga", "Hf", "Ga", "Ga", "Hf", "Ga", "Hf"], "cartesian_positions_angstrom": [[-4.465, -2.489, -14.736], [-2.143, 1.559, -14.733], [-4.512, 0.138, -13.649], [-1.816, -0.246, -13.03], [-2.876, 2.635, -12.267], [-0.483, 1.282, -11.298], [-0.438, 4.051, -11.202], [-2.934, -0.003, -10.071], [-1.543, 2.636, -9.28], [-3.045, 1.737, -7.899], [-1.582, -0.899, -7.898], [-4.616, -0.845, -7.873], [-3.135, -1.758, -7.248], [-4.577, 0.925, -7.242], [-1.524, 0.828, -7.227], [-1.536, 0.884, -5.338], [-3.084, -1.782, -5.35], [-4.62, 0.898, -5.346], [-4.617, -0.886, -4.726], [-1.542, 4.436, -4.723], [-3.079, 1.776, -4.724], [-4.614, -0.888, -2.836], [-1.538, 4.44, -2.836], [-3.076, 1.776, -2.836], [-3.076, 0.0, -2.205], [0.0, 0.0, -2.205], [-1.538, 2.664, -2.205], [-3.076, 0.0, -0.312], [0.0, 0.0, -0.312], [-1.538, 2.664, -0.312], [-4.614, -0.888, 0.312], [-1.538, 4.44, 0.312], [-3.076, 1.776, 0.312], [-4.614, -0.888, 2.199], [-1.538, 4.44, 2.199], [-3.076, 1.776, 2.199], [-1.538, 0.888, 2.83], [-3.076, -1.776, 2.83], [-4.614, 0.888, 2.83], [-1.532, 0.888, 4.725], [-3.072, -1.78, 4.724], [-4.612, 0.888, 4.724], [-4.604, -0.886, 5.345], [-1.539, 4.441, 5.348], [-3.072, 1.768, 5.347], [-4.598, -0.887, 7.234], [-3.069, 1.762, 7.239], [-1.539, -0.888, 7.242], [-1.526, 2.654, 7.847], [-4.606, 2.664, 7.848], [-3.072, -0.006, 7.907], [-1.52, 2.644, 9.718], [-4.606, -2.666, 9.722], [-3.068, -0.005, 9.861], [-1.46, 4.381, 10.371], [-3.068, 1.854, 10.384], [-0.067, 1.717, 10.47], [-3.053, -0.004, 12.343], [-0.803, 4.02, 12.816], [-3.035, 2.645, 12.879], [-0.731, 1.353, 14.001], [-3.816, 0.953, 14.811], [-2.152, 4.104, 15.38], [-4.408, -2.482, 16.396], [-2.092, 1.505, 16.548], [-4.43, 0.092, 17.521], [-1.478, -0.475, 18.184], [-3.107, 2.73, 18.93], [-0.807, 1.466, 19.842], [-3.095, 0.122, 20.034], [-0.772, 4.05, 20.94], [-3.807, -1.798, 21.689], [-2.114, 1.433, 22.37]]}}], "notes_on_the_results": {"notes": ["the chemical potentials given are in the middle of the range that the two crystals allow; the search could add or remove atoms at those, as if from a reservoir, and the interface energy includes what that gained; had the two crystals been their only source, with pure elements left over, the same cells would give about 2.5 J/m², or less if those elements reacted in turn", "in its cell the two crystals have mixed, so the interface isn't abrupt: the barrier there is that of the mixed layer found, and not of the contact's own crystal and face, and the interface energy includes the heat of that reaction, as far as this thin cell and short search let it go"]}, "run_times": ["structure search with the learned potential PET-MAD (73 atoms): 576 s on 16 vCPUs (AMD EPYC).", "r²SCAN relaxation in our DFT code (73 atoms): 93 s on 16 vCPUs (AMD EPYC).", "r²SCAN single point in our DFT code (73 atoms): 158 s on 16 vCPUs (AMD EPYC)."]}